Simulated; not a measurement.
{"series": "A metal's adatom takes a ligand from the terrace and desorbs (the metal and its face: W on W(110); the element that it takes: F; the atoms of that element that it already has: 0; the atoms of that element on the cell's terrace: 4)", "what_changes": "its other ligands, which are O atoms", "about": "These values are gathered from the members' own records, and the series may have further members that aren't given here. A pair of members is compared in the methods that have both. The methods disagree on it if two put it in opposite orders, each by more than any stated margin, and it's otherwise too close to tell if one is within that margin. Signs are counted likewise. A percentage is null where the mean size is within the margin. Agreement between methods doesn't show that they're right.", "quantities": [{"quantity": "the barrier to the ligand's uptake, from the lowest earlier minimum, in eV", "methods_and_checks": ["Plane-wave PAW DFT on slabs in the DFT code, with no zero-point terms. A learned potential proposed the structures, r²SCAN+rVV10 converged them, and any other method is a single point on those. This sort of step hasn't been checked against measurements. In a related check of 14 measured bonds of H, O, Cl and I atoms to metals, r²SCAN+rVV10 overbound by a mean 12% (28% in the four with a halogen), where RPBE erred by 5%. RPBE has no dispersion term, so can put a state that dispersion binds, as it does a large adsorbed molecule, far too high. The methods' agreement is therefore also counted without it. Each member's path starts from just one arrangement. So a difference of several tenths of an eV, or as much as a barrier itself, may only reflect the side from which the ligand comes, or a missed path."], "members": [{"member": "1", "note": "Its own record lists a doubt. The barrier's saddle is that of the approach across the terrace, with the new bond's atoms still 3.1 Å apart. The barrier counts from before a move of 1.5 Å to the path's start, whose own saddle wasn't located. Its path ends 0.22 eV above the lowest adsorbed product found. ", "r²SCAN+rVV10": 0.46, "rev-vdW-DF2": 0.38, "RPBE": 0.27}, {"member": "2", "note": "Its own record lists a doubt. It counts from a form of the surface 0.20 eV below the prepared one. One of its adsorbed product's ligands still sits in a hollow of the terrace. The barrier counts from before a move of 1.7 Å to the path's start, whose own saddle wasn't located. Its path ends 0.17 eV above the lowest adsorbed product found. ", "rev-vdW-DF2": 1.12, "RPBE": 1.22}]}, {"quantity": "the reaction energy of the ligand's uptake, to the lowest adsorbed product found, in eV", "methods_and_checks": ["Plane-wave PAW DFT on slabs in the DFT code, with no zero-point terms. A learned potential proposed the structures, r²SCAN+rVV10 converged them, and any other method is a single point on those. This sort of step hasn't been checked against measurements. In a related check of 14 measured bonds of H, O, Cl and I atoms to metals, r²SCAN+rVV10 overbound by a mean 12% (28% in the four with a halogen), where RPBE erred by 5%. RPBE has no dispersion term, so can put a state that dispersion binds, as it does a large adsorbed molecule, far too high. The methods' agreement is therefore also counted without it."], "members": [{"member": "1", "note": "Its own record lists a doubt.", "r²SCAN+rVV10": -1.03, "rev-vdW-DF2": -0.96, "RPBE": -1.23}, {"member": "2", "note": "Its own record lists a doubt. It counts from a form of the surface 0.20 eV below the prepared one. One of its adsorbed product's ligands still sits in a hollow of the terrace.", "r²SCAN+rVV10": -0.14, "rev-vdW-DF2": -0.12, "RPBE": -0.19}], "agreement": {"margin": 0.03, "all methods but RPBE": {"on_each_member's_sign": {"agree": 2, "disagree": 0}, "on_each_pair's_order": {"agree": 1, "disagree": 0}}, "all methods": {"on_each_member's_sign": {"agree": 2, "disagree": 0}, "on_each_pair's_order": {"agree": 1, "disagree": 0}}, "rev-vdW-DF2 against r²SCAN+rVV10": {"on_each_member's_sign": {"agree": 2, "disagree": 0}, "on_each_pair's_order": {"agree": 1, "disagree": 0}, "mean_difference": 0.045, "mean_absolute_difference_as_percent_of_the_mean_size": 7.7, "mean_absolute_difference_in_changes_between_members_as_percent_of_their_mean_size": 5.6}, "RPBE against r²SCAN+rVV10": {"on_each_member's_sign": {"agree": 2, "disagree": 0}, "on_each_pair's_order": {"agree": 1, "disagree": 0}, "mean_difference": -0.125, "mean_absolute_difference_as_percent_of_the_mean_size": 21.4, "mean_absolute_difference_in_changes_between_members_as_percent_of_their_mean_size": 16.9}}}, {"quantity": "the desorption energy of the lowest adsorbed product found, in eV", "methods_and_checks": ["Plane-wave PAW DFT on slabs in the DFT code, with no zero-point terms. A learned potential proposed the structures, r²SCAN+rVV10 converged them, and any other method is a single point on those. This sort of step hasn't been checked against measurements. In a related check of 14 measured bonds of H, O, Cl and I atoms to metals, r²SCAN+rVV10 overbound by a mean 12% (28% in the four with a halogen), where RPBE erred by 5%. RPBE has no dispersion term, so can put a state that dispersion binds, as it does a large adsorbed molecule, far too high. The methods' agreement is therefore also counted without it."], "members": [{"member": "1", "note": "Its own record lists a doubt.", "r²SCAN+rVV10": 6.68, "rev-vdW-DF2": 6.46, "RPBE": 5.37}, {"member": "2", "note": "Its own record lists a doubt. One of its adsorbed product's ligands still sits in a hollow of the terrace.", "r²SCAN+rVV10": 5.9, "rev-vdW-DF2": 5.33, "RPBE": 3.94}], "agreement": {"margin": 0.03, "all methods but RPBE": {"on_each_member's_sign": {"agree": 2, "disagree": 0}, "on_each_pair's_order": {"agree": 1, "disagree": 0}}, "all methods": {"on_each_member's_sign": {"agree": 2, "disagree": 0}, "on_each_pair's_order": {"agree": 1, "disagree": 0}}, "rev-vdW-DF2 against r²SCAN+rVV10": {"on_each_member's_sign": {"agree": 2, "disagree": 0}, "on_each_pair's_order": {"agree": 1, "disagree": 0}, "mean_difference": -0.395, "mean_absolute_difference_as_percent_of_the_mean_size": 6.3, "mean_absolute_difference_in_changes_between_members_as_percent_of_their_mean_size": 44.9}, "RPBE against r²SCAN+rVV10": {"on_each_member's_sign": {"agree": 2, "disagree": 0}, "on_each_pair's_order": {"agree": 1, "disagree": 0}, "mean_difference": -1.64, "mean_absolute_difference_as_percent_of_the_mean_size": 26.0, "mean_absolute_difference_in_changes_between_members_as_percent_of_their_mean_size": 83.3}}}, {"quantity": "the reaction energy, to the product in the gas, in eV", "methods_and_checks": ["Plane-wave PAW DFT on slabs in the DFT code, with no zero-point terms. A learned potential proposed the structures, r²SCAN+rVV10 converged them, and any other method is a single point on those. This sort of step hasn't been checked against measurements. In a related check of 14 measured bonds of H, O, Cl and I atoms to metals, r²SCAN+rVV10 overbound by a mean 12% (28% in the four with a halogen), where RPBE erred by 5%. RPBE has no dispersion term, so can put a state that dispersion binds, as it does a large adsorbed molecule, far too high. The methods' agreement is therefore also counted without it."], "members": [{"member": "1", "note": "Its own record lists a doubt.", "r²SCAN+rVV10": 5.64, "rev-vdW-DF2": 5.5, "RPBE": 4.14}, {"member": "2", "note": "Its own record lists a doubt. It counts from a form of the surface 0.20 eV below the prepared one. One of its adsorbed product's ligands still sits in a hollow of the terrace.", "r²SCAN+rVV10": 5.75, "rev-vdW-DF2": 5.21, "RPBE": 3.76}], "agreement": {"margin": 0.03, "all methods but RPBE": {"on_each_member's_sign": {"agree": 2, "disagree": 0}, "on_each_pair's_order": {"agree": 0, "disagree": 1}}, "all methods": {"on_each_member's_sign": {"agree": 2, "disagree": 0}, "on_each_pair's_order": {"agree": 0, "disagree": 1}}, "rev-vdW-DF2 against r²SCAN+rVV10": {"on_each_member's_sign": {"agree": 2, "disagree": 0}, "on_each_pair's_order": {"agree": 0, "disagree": 1}, "mean_difference": -0.34, "mean_absolute_difference_as_percent_of_the_mean_size": 6.0, "mean_absolute_difference_in_changes_between_members_as_percent_of_their_mean_size": 363.6}, "RPBE against r²SCAN+rVV10": {"on_each_member's_sign": {"agree": 2, "disagree": 0}, "on_each_pair's_order": {"agree": 0, "disagree": 1}, "mean_difference": -1.75, "mean_absolute_difference_as_percent_of_the_mean_size": 30.6, "mean_absolute_difference_in_changes_between_members_as_percent_of_their_mean_size": 445.5}}}]}